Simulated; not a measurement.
{"formula": "In3SnSe4", "space_group": "I4/mmm", "property": "relaxed structure and formation energy", "method": {"name": "r²SCAN+rVV10", "program": "dft"}, "notes": ["A learned potential took the relaxation's first steps, and DFT finished it. No distortion of lower symmetry was looked for, except any that an order of spins or orbitals brings, so the crystal may be unstable against one.", "The values with spin–orbit coupling rest on a further run, with no atom moved. All the others leave it out.", "The hull is built from a list of measured and predicted phases of these elements, in the same method. Most of those were relaxed by a learned potential and then loosely by DFT, which in a few left the potential's cell as it was.", "The states at the Fermi level are averaged over about 0.1 eV.", "A label such as In1 counts that element's sites, in the structure's order.", "The formation energy is relative to fcc In, grey Sn and trigonal Se.", "Our list of phases has no other structure of this formula, so none was compared."], "values": {"formation_energy_eV_per_atom": -0.512, "energy_above_hull_meV_per_atom": 98, "cohesive_energy_eV_per_atom": 3.29, "band_gap_eV": 0.0, "states_at_fermi_level_per_eV_per_atom": 0.42, "unenhanced_sommerfeld_coefficient_mJ_per_K2_per_mol_of_atoms": 0.98, "density_g_per_cm3": 6.39, "volume_Å3_per_atom": 25.31, "magnetic_order": "none", "formation_energy_with_spin_orbit_eV_per_atom": -0.507, "band_gap_with_spin_orbit_eV": 0.0, "states_at_fermi_level_with_spin_orbit_per_eV_per_atom": 0.42, "dimensions_of_bonding": 3, "is_polar": false, "nearest_neighbours_Å": {"In–Se": 2.92, "Sn–Se": 2.93}, "neighbours": {"In1": "6 Se (2 at 2.92 and 4 at 2.93 Å) [InSe₆ octahedron]", "In2": "6 Se (4 at 2.93 and 2 at 2.94 Å) [InSe₆ octahedron]", "Sn": "6 Se (4 at 2.93 and 2 at 2.97 Å) [SnSe₆ octahedron]", "Se1": "4 In (2 at 2.93 and 2 at 2.94 Å) and 2 Sn at 2.93 Å", "Se2": "5 In (1 at 2.92 and 4 at 2.93 Å) and 1 Sn at 2.97 Å"}, "lowest_mixture_of_other_formulas": [{"formula": "InSe", "space_group": "R3m", "share_of_atoms": 0.75, "formation_energy_eV_per_atom": -0.654, "structure_is_from": "the Materials Project"}, {"formula": "SnSe", "space_group": "Pnma", "share_of_atoms": 0.25, "formation_energy_eV_per_atom": -0.478, "structure_is_from": "the Materials Project"}], "energy_above_that_mixture_meV_per_atom": 98}, "structure": {"cell": {"a": 5.865, "c": 11.775}, "sites": [["In", "2a", 0, 0, 0], ["In", "4d", 0, 0.5, 0.25], ["Sn", "2b", 0, 0, 0.5], ["Se", "4c", 0, 0.5, 0], ["Se", "4e", 0, 0, 0.2481]], "relaxed_in": "r²SCAN+rVV10", "before_relaxation": {"source": "a calculated one from the Alexandria database", "space_group": "I4/mmm", "cell": {"a": 5.998, "c": 11.762}, "sites": [["In", "2a", 0, 0, 0], ["In", "4d", 0, 0.5, 0.25], ["Sn", "2b", 0, 0, 0.5], ["Se", "4c", 0, 0.5, 0], ["Se", "4e", 0, 0, 0.2475]]}}, "notes_on_the_results": {"notes": ["Through its 6 Se, In1 shares edges with 8 In and 4 Sn, and corners with 4 In (In–Se–In 180°) and 2 Sn. Through its 6 Se, In2 shares edges with 8 In and 4 Sn, and corners with 6 In (In–Se–In 179 to 180°). Through its 6 Se, Sn shares edges with 12 In, and corners with 2 In and 4 Sn (Sn–Se–Sn 180°).", "No moments survive from a start with parallel spins."], "on_the_method": {"known_error": "On compounds with a large volume per atom in our tests, it missed measured formation enthalpies by 0.06 eV per atom and volumes by 1.7% on average. Its competing phases and elements may have used any of our builds. Put on one zero, their energies agreed within 0.13 meV per atom in nine of ten, but about one magnetic run in fifty ended in another state."}}, "run_times": {"relaxation_and_ground_state": ["The learned potential PET-MAD, first guess at the structure, which DFT may not use (8 atoms): 17 s on 4 vCPUs (AMD EPYC).", "r²SCAN+rVV10 single point, 4 runs (8 atoms): from 10 s (144 k-points, light settings) to 19 s (432 k-points) on 4 vCPUs (Intel Xeon), summing to 57 s.", "r²SCAN+rVV10 relaxation, 2 runs (8 atoms): 5 s (200 k-points, 4 steps) and 8 s (432 k-points, 6 steps) on 16 vCPUs (AMD EPYC).", "r²SCAN+rVV10 single point with band energies (8 atoms, 245 k-points, bands at 105 k-points): 5 s on 16 vCPUs (AMD EPYC).", "r²SCAN+rVV10 single point with density of states (8 atoms, 5×5×5 k-mesh, 10×10×10 k-mesh for the density of states): 6 s on 16 vCPUs (AMD EPYC).", "r²SCAN+rVV10+SOC single point with density of states (8 atoms, 5×5×5 k-mesh, 10×10×10 k-mesh for the density of states): 10 s on 16 vCPUs (AMD EPYC).", "Together these used 14 vCPU-minutes."]}}